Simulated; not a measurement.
{"formula": "C12H12N2O2", "space_group": "C2/c", "property": "refractive index and optical absorption", "method": {"name": "r²SCAN+rVV10 by independent particles, moved to HSE06's gap, without excitons, local fields, phonons or spin–orbit coupling", "program": "dft", "known_error": "In our tests on three crystals of molecules or rare-gas atoms the refractive index was 6 to 9% too high, partly because their relaxed cells are denser than the measured ones."}, "notes": ["Local fields, which are strong in a molecule or a molecular ion, would lower the index most along its bonds, and can halve the birefringence, though they hardly changed a carbonate's.", "The onsets rest on HSE06's gap, which is too narrow in such crystals, and leave out excitons, which lower a real edge and so take back much of that error, or reverse it. In our two tests, that gap lay 0.3 and 0.4 eV above the measured edge of absorption.", "Coordinates of k are in the reciprocal axes of the conventional cell.", "The remaining notes are on the crystal's structure and ground state.", "In a crystal of molecules, the gap in r²SCAN+rVV10 was typically 35 to 45% narrower than by G₀W₀ in our tests."], "structure": {"cell": {"a": 10.766, "b": 8.996, "c": 10.351, "beta": 105.93}, "sites": [["C", "8f", 0.033, 0.159, 0.3222], ["C", "8f", 0.0731, 0.2844, 0.5298], ["C", "8f", 0.1143, 0.0454, 0.3844], ["C", "8f", 0.1572, 0.1742, 0.5916], ["C", "8f", 0.1786, 0.0492, 0.5209], ["C", "8f", 0.2303, 0.4288, 0.9131], ["H", "8f", 0.0538, 0.3851, 0.5788], ["H", "8f", 0.1306, 0.0454, 0.8222], ["H", "8f", 0.1534, 0.4738, 0.8305], ["H", "8f", 0.2112, 0.1885, 0.6958], ["H", "8f", 0.1879, 0.3763, 0.986], ["H", "8f", 0.219, 0.1572, 0.1276], ["O", "8f", 0.0765, 0.3749, 0.1568], ["N", "8f", 0.0084, 0.2756, 0.3972]], "relaxed_in": "r²SCAN+rVV10", "starting_structure": "a measured one from the Crystallography Open Database"}, "values": {"refractive_index_at_long_wavelengths": 1.88, "electronic_permittivity": 3.55, "refractive_index_at_589_nm": 1.97, "refractive_index_at_589_nm_by_polarisation": {"at 28° from a": 1.72, "along b": 2.05, "at 44° from c": 2.12}, "birefringence_at_long_wavelengths": 0.346, "birefringence_at_589_nm": 0.401, "abbe_number": 13, "onset_of_direct_absorption_at_1_per_μm_eV": 3.68, "onset_above_band_gap_eV": 0.05, "onset_of_direct_absorption_at_10_per_μm_eV": 3.71, "direct_absorption_at_589_nm_per_μm": 0, "efficiency_of_an_ideal_solar_cell_0.5_μm_thick_by_direct_absorption_percent": 0.6}, "ground_state": {"method": "r²SCAN+rVV10", "program": "dft", "energy_above_hull_meV_per_atom": 303, "magnetic_order": "none"}, "notes_on_the_results": {"notes": ["Every transition is moved up by 0.79 eV, which makes the least direct gap 3.68 eV, as in HSE06. The band gap in HSE06 is 3.62 eV, and without phonons nothing is absorbed between the two.", "The transition across r²SCAN+rVV10's least direct gap, at the zone-boundary point k = (0.5, 0.5, 0), is forbidden or nearly so: its Kane energy 2|p|²/m is under 0.01 eV. The first transition at that point whose mean Kane energy is 1 eV or more lies 0.50 eV higher. But absorption is strong just above that gap, so the transition across the least direct gap doesn't describe the edge.", "Some polarisation reaches 1 per μm at 3.68 eV, and at 3.80 eV all of them do, a spread of 0.12 eV. The first polarisation lies along b and the last perpendicular to the ab plane, 90° apart.", "Up to 11 eV, the mean ε₂, smoothed by 0.1 eV, has 5 peaks, of which the lowest in energy and the most prominent are 2.9 at 3.9 eV, 5.9 at 4.3 eV, 4.4 at 5.2 eV and 2.4 at 6.4 eV.", "The remaining notes are on the crystal's structure and ground state.", "Its volume ends 6% smaller than in the measured structure from which it began. The calculation leaves out thermal and zero-point expansion."]}, "run_times": {"this_property": ["HSE06 single point with band energies (56 atoms, 30 k-points, bands at 4 k-points): 34 s on 32 vCPUs (Intel Xeon).", "r²SCAN+rVV10 single point with independent-particle optics (56 atoms, 45 k-points, 207 bands, k·p interpolation between the k-points): 48 s on 16 vCPUs (Intel Xeon).", "r²SCAN+rVV10 single point with independent-particle optics (56 atoms, 45 k-points, 1 k-point for the optics, 76 empty bands): 45 s on 16 vCPUs (Intel Xeon).", "Together these used 43 vCPU-minutes."]}}